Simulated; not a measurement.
{"film": "amorphous In–Zn oxide (In:Zn = 2:1)", "defect": "a proton", "series": "Protons in whole cells of amorphous In–Ga–Zn oxides, from film to film", "method": "Plane-wave PAW DFT in our DFT code, at the one k-point (¼, ¼, ¼) and at the film's own fixed lattice. r²SCAN found the structures, with the middle of a smooth cutoff at 330 eV in the searches and then at 540 eV. HSE06, DD-PBE0 and HISS are single points at those structures, at 510 eV. DD-PBE0 has 1/ε∞ = 0.246 of exact exchange, by the film's calculated ε∞, and HISS is a double range-separated hybrid. An even number of electrons was relaxed without spin, and then tested for a lower magnetic state in r²SCAN, but not in the hybrids. \"HSE06, relaxed\" has each structure converged again in HSE06. The search alone was at the k-point (½, ½, ½). A site is named by the metals about its O in the perfect film. The proton was relaxed from three starts on every O, and from more on the lower ones, with no anneal of the film. The hydride was relaxed in holes throughout the cell, and again about the lowest. A minimum or a hop wasn't kept if its atoms that move over 0.5 Å are 20 or more, and form a chain across the cell, and so join their own images. A glass can relax for good when it's disturbed. So at low or limiting minima the defect was undone and the film relaxed, and any gain of over 0.05 eV was added back there, and at each minimum that is nearer to that film than to the first. That test can miss a gain, so a low site may still owe some of its depth to one. It can also find a gain that a form hadn't taken, which puts that form too high. H⁻ was also searched at a few single sites of the same cell, at (¼, ¼, ¼) and with its hops. The lowest of those forms count too where, after tests for a chain and for a gain, they lie clearly under the others in r²SCAN or in a hybrid's single point. At −1, H was also searched throughout the cell as a hydroxyl beside two electrons that metals trap, mostly by drawing two metals together as the O between them made way. That search was at (¼, ¼, ¼), and passed over any form whose undoing left the glass itself lower. Each such form has its own correction for images. It had no hops, so how fast it arises is unknown. Hops between those minima were then tried in rounds, the likeliest to carry the flow first, by nudged elastic bands or from guessed saddles, and each saddle was converged and relaxed down both sides. It gets the lesser of their gains, and lies no lower than either. A converged elastic band also joins its own ends, at its top, and a low one that failed to was run longer, with twice the images. A band can step over a narrow saddle or a gain, or pass through a minimum or a hop that spans the cell, and so may join its ends too low. The search paired only minima whose O lie within 3.5 Å in the perfect film, and tried at most two hops between two O. But the film can shift two O together, so a last stage also allowed pairs whose O lie further apart, and any hop that was guessed to be low. It tried those that were likely to lower the way across, in up to six rounds. The long-range barrier is the top of the lowest way that was found from a site to its own periodic image, over the cell's lowest site, without the zero-point energy. The diffusivity D is that of one defect in equilibrium on the whole periodic network, as the mean of three axes. The search aims at the lowest way in any direction, so D is often that of one channel, which repeats from cell to cell. Rates are from harmonic transition-state theory with quantum modes and no thermal expansion, times Skodje and Truhlar's tunnelling factor for a parabolic barrier. A prefactor is one saddle's rate divided by exp(−barrier/kT), so it includes the zero-point energy, which the barrier leaves out. Every method's rate has r²SCAN's prefactor, in which any other mode within 15 cm⁻¹ of zero counts as 15. The modes are the whole cell's, at the search's settings. A site's share of the time includes its vibrations' free energy, and a rate from the lowest site counts only for that site's share. Only the sites and saddles that matter most were converged at 540 eV, and have their own hybrids and modes. The rest keep the search's energies, moved as those moved on average, though a hybrid can reorder them by a few tenths of an eV. A linear fit of ours, of the hybrids' energies to interatomic distances, then picked any further minima of charge +1 that a hybrid might put under the lowest, and up to three of those were converged too. One was passed over if it lay in another relaxed film, or if its own or a neighbour's undoing showed a gain in r²SCAN, or by that fit one of over half its depth in a hybrid. No value is the fit's. It also picked saddles to converge, where their assumed heights made a hybrid's way across seem too low or too high. A step's free energy is never taken as lower than that of either end. Where unconverged minima more than halved D in that way, the weightiest were converged too. A missed hop would make D too low, and a missed deeper site too high. A real film also has rarer and deeper sites than one cell, and other defects that trap, so fewer defects should move more slowly there. A formation energy has the Fermi level at the same method's conduction edge, with the atoms at rest, counts O from ½O₂ and H from ½H₂, and has Kumagai and Oba's correction for a charge's images, as the mean over the cell's converged structures at that charge. The level is the Fermi level at which the lowest forms that were found at the two charges tie, wherever they lie in the cell. It's counted from that edge, so one in the gap is negative. D at the edge is for the Fermi level at the conduction edge, if the proton freely becomes the cell's lowest hydride or, where that was searched, its lowest hydroxyl beside two trapped electrons, which are assumed not to move. It counts H's own three modes in each. A hydride can in fact hop, which may raise it by several decades where the (+1/−1) level is in the gap, while a lower form at −1 would lower it. In, Ga and Zn count as bonded to O within 2.65, 2.35 and 2.5 Å, and to H within 2.45, 2.2 and 2.25. A bond to O is broken or made if it passes that by 0.15 Å on both sides.", "film's_making": "The film is modelled by 8 cubic, periodic and stoichiometric cells of 168 atoms, with no surface and no hydrogen of their own. A learned potential cooled each from a melt, at 30 K/ps from 1,900 to 700 K, at no pressure. Most compositions were cooled more slowly, but those like this one then tend to crystallise. r²SCAN relaxed the cells to zero pressure, though a cube keeps a shear stress of about 1 GPa, and aged them: it put a vacancy (neutral, and +2) or a proton at each O, or a hydride beside each metal atom, relaxed, undid that and relaxed again, and kept any form that was over 0.04 eV lower with no O–O or metal–metal bond. A wider search can still find lower ones. A sputtered or ALD film isn't made so, and its structure may differ.", "known_errors": "In six cells of different compositions, r²SCAN's search went on with more starts at every O and about 70% more hops, but within its limits on which minima it pairs. That moved the barrier by at most 0.04 eV (3%), and D at 300 °C by at most 0.4 of a decade. An anneal by a learned potential, of 32 ps at up to 900 K, then led to a deeper site in two, by 0.12 and 0.18 eV (9 and 15% of the barrier, and about a decade in D), or in all six, by up to 0.5, if changes that span the cell count. In 14 cells the lowest site and the two weightiest saddles were converged again in a cell eight times as large, in r²SCAN at the lower cutoff and with no new search. The heights of 27 saddles moved by 0.12 eV (root mean square; 9% of the mean barrier), and by up to 0.3, while 1 didn't converge. None of those cells was of lowered density. Some of a site's depth in a hybrid may be a gain of the film's that r²SCAN lacks. The remaining tests were of single hops in such films. At the full cutoff and with opposite finite differences, 12 hops' r²SCAN prefactors moved by 0.08 of a decade (root mean square; 20%), but the harmonic approximation itself wasn't tested. At the same structures, 31 r²SCAN barriers differed in VASP by 0.05 eV (root mean square; 6%). Against the RPA at the same structures, 36 barriers of defects with H were on average 12% lower in r²SCAN, and 7 to 8% in HSE06 and DD-PBE0, while HISS's scattered by 12%. For 24 of bare vacancies, the root mean square difference was 5% in HSE06 and DD-PBE0, 10% in r²SCAN and 14% in HISS.", "lab_check": "For H⁺ in crystalline In₂O₃, HSE06's diffusivity at 450 °C was 6 times the measured one, within our bar of 30 times, but its activation energy was 44% (0.21 eV) too high, which misses our bar of 25%. In amorphous InGaZnO₄, HSE06's diffusivity (a geometric mean of eight cells) was off from four measured ones by a factor of 12 (from the logarithms' root mean square), within the bar of 30, being about 12 times too low at 100 °C and 19 times too high at 400. Its activation energy was 54% (0.44 eV) over the slope through those four, which misses the bar of 25%, and the other methods' were 46 to 68% over. The search was widened after the first comparison, in which HSE06 had a factor of 14 and 61%. The four are from one study, by way of a later paper's figure, of films rich in H whose ratio we took to be 1:1:1, and don't lie on one line: deuterium's slope up to 200 °C is 0.89 eV, and H's from 300 °C is 1.29. In crystalline ZnO, where we set no bar as measured slopes disagree, HSE06's diffusivity at 300 °C was about 85 times two measured ones, which traps may lower. Models of films' anneals and transistors' drift that were built on like calculations have missed their tests against measurements.", "cell": {"name": "cell 1", "atoms": "In48 Zn24 O96", "side_Å": 13.05, "film's_density_g/cm³": 6.48, "defects_per_cm³": "4e+20"}, "search": "432 relaxations and 381 tried hops (21 of them in the last stage) gave 354 minima and 318 saddles that were kept. Of those, 8 sites and 16 tops were converged at 540 eV and kept, which in r²SCAN at 300 °C have 90% of the defect's time and 72% of the resistance. The main ones are given.", "lowest_sites": [{"site": "O 152 (In2Zn)", "hydrogen": [{"nearest_O_Å": 0.984, "next_O_Å": 1.82, "between_those_O_Å": 2.74, "nearest_O's_metals": "In at 2.10 Å (5 O), In at 2.16 Å (6 O)", "Bader_charge_e": 0.62}], "film's_change": {"furthest_move": "Zn by 1.42 Å", "move_over_0.5_Å": "1 Zn, 5 O and 3 In", "bonds_broken": "5 In–O and 2 Zn–O", "bonds_made": "4 In–O and 4 Zn–O"}, "over_the_lowest_eV": {"r²SCAN": 0.0, "HSE06": 0.03, "DD-PBE0": 0.03, "HISS": 0.11, "HSE06, relaxed": 0.03}, "share_of_the_defect's_time_in_r²SCAN": {"100 °C": "35%", "400 °C": "13%"}}, {"site": "O 82 (In3)", "hydrogen": [{"nearest_O_Å": 1.035, "next_O_Å": 1.46, "between_those_O_Å": 2.48, "nearest_O's_metals": "In at 2.02 Å (5 O), In at 2.15 Å (6 O)", "Bader_charge_e": 0.64}], "film's_change": {"furthest_move": "O by 0.92 Å", "move_over_0.5_Å": "2 O and 1 Zn", "bonds_broken": "2 In–O and 1 Zn–O", "bonds_made": "1 In–O and 1 Zn–O"}, "over_the_lowest_eV": {"r²SCAN": 0.02, "HSE06": 0.0, "DD-PBE0": 0.0, "HISS": 0.0, "HSE06, relaxed": 0.0}, "share_of_the_defect's_time_in_r²SCAN": {"100 °C": "24%", "400 °C": "10%"}}], "lowest_way_across_in_r²SCAN": {"steps": 28, "sites": "O 145 (In3Zn), O 118 (In2Zn), O 114 (In2Zn), O 102 (In3), O 124 (In3), O 73 (In3), O 141 (In3Zn), O 120 (InZn3), O 103 (In2Zn2), O 106 (In2Zn2), O 167 (In3), O 129 (In2Zn2), O 142 (In4), O 145 (In3Zn)"}, "limiting_steps": [{"step": "the proton moves to another O", "top": "a saddle", "sites": ["In2Zn", "In3"], "H_moves_Å": 2.36, "film's_change": {"furthest_move": "O by 0.59 Å", "move_over_0.5_Å": "1 O", "bonds_broken": "2 In–O and 1 Zn–O", "bonds_made": "2 In–O and 1 Zn–O"}, "hydrogen": [{"nearest_O_Å": 1.198, "next_O_Å": 1.25, "between_those_O_Å": 2.39, "nearest_O's_metals": "In at 2.11 Å (6 O), In at 2.16 Å (6 O), In at 2.22 Å (6 O)", "Bader_charge_e": 0.6}], "atoms_within_3.5_Å_of_the_moving_H_xyz": "H 0.00 0.00 0.00; O -1.17 -0.25 0.07; O 1.20 -0.12 0.32; In -0.26 -1.58 1.51; Zn 0.92 1.50 1.50; In 0.33 -1.43 -2.06; O -0.40 0.39 2.60; O 0.07 -2.72 -0.46; In -2.06 1.24 1.46; O -0.44 2.82 0.93; O 0.07 2.02 -2.31; In -2.82 -0.39 -1.24; Zn 1.96 1.35 -2.24; O -1.44 -0.64 -2.94; O -2.80 1.74 -0.59; In 3.37 -0.32 0.85", "imaginary_wavenumber_cm⁻¹": 1053, "over_the_lowest_site_eV": {"r²SCAN": 1.23, "HSE06": 1.37, "DD-PBE0": 1.37, "HISS": 1.62, "HSE06, relaxed": 1.38}, "prefactor_from_r²SCAN's_lowest_site_THz": {"100 °C": 5800.0, "200 °C": 1900.0, "300 °C": 980.0, "400 °C": 640.0}, "share_of_the_network's_resistance_in_r²SCAN": {"100 °C": "37%", "400 °C": "15%"}}, {"step": "the proton moves to another O", "top": "a saddle", "sites": ["In2Zn2", "InZn3"], "H_moves_Å": 1.92, "film's_change": {"furthest_move": "O by 0.87 Å", "move_over_0.5_Å": "2 O and 2 Zn", "bonds_broken": "2 Zn–O", "bonds_made": "1 Zn–O"}, "hydrogen": [{"nearest_O_Å": 1.172, "next_O_Å": 1.3, "between_those_O_Å": 2.47, "nearest_O's_metals": "Zn at 2.16 Å (5 O), In at 2.19 Å (5 O), Zn at 2.20 Å (5 O), In at 2.26 Å (6 O)", "Bader_charge_e": 0.6}], "atoms_within_3.5_Å_of_the_moving_H_xyz": "H 0.00 0.00 0.00; O 0.33 -1.09 -0.26; O -0.34 1.16 0.48; In -0.72 -1.36 1.64; Zn -0.92 1.74 -1.19; Zn 2.31 -0.54 0.39; O 1.14 -0.36 2.13; Zn 0.74 -0.62 -2.37; O -1.22 0.13 -2.38; O 2.44 -0.06 -1.65; In 1.30 1.82 2.04; Zn -1.82 1.50 1.90; O 2.82 1.42 0.62; In -0.10 -3.23 -0.86; O -2.23 -0.28 2.55", "imaginary_wavenumber_cm⁻¹": 848, "over_the_lowest_site_eV": {"r²SCAN": 1.19, "HSE06": 1.34, "DD-PBE0": 1.34, "HISS": 1.59, "HSE06, relaxed": 1.32}, "prefactor_from_r²SCAN's_lowest_site_THz": {"100 °C": 4100.0, "200 °C": 1600.0, "300 °C": 890.0, "400 °C": 610.0}, "share_of_the_network's_resistance_in_r²SCAN": {"100 °C": "20%", "400 °C": "9%"}, "sets_the_barrier_in": ["DD-PBE0"]}, {"step": "the proton moves to another O", "top": "a saddle", "sites": ["In4", "In3Zn"], "H_moves_Å": 1.81, "film's_change": {"furthest_move": "O by 0.73 Å", "move_over_0.5_Å": "1 O", "bonds_made": "2 In–O and 1 Zn–O"}, "hydrogen": [{"nearest_O_Å": 1.195, "next_O_Å": 1.29, "between_those_O_Å": 2.48, "nearest_O's_metals": "In at 2.19 Å (5 O), In at 2.21 Å (6 O), In at 2.40 Å (6 O)", "Bader_charge_e": 0.61}], "atoms_within_3.5_Å_of_the_moving_H_xyz": "H 0.00 0.00 0.00; O -0.54 -0.23 1.04; O 0.59 0.33 -1.10; In 1.18 0.83 1.90; In -2.37 -1.08 0.15; In -1.01 1.14 -2.28; O -1.26 -2.09 -1.42; O 2.57 -0.47 1.12; In 0.86 -1.49 -2.32; O 0.80 2.63 0.92; O -2.69 0.52 -1.13; In 1.88 -2.45 0.98; Zn 1.99 1.33 -2.28; O -0.02 -3.14 1.19; In -0.75 -1.95 2.70", "imaginary_wavenumber_cm⁻¹": 941, "over_the_lowest_site_eV": {"r²SCAN": 1.31, "HSE06": 1.36, "DD-PBE0": 1.37, "HISS": 1.54, "HSE06, relaxed": 1.35}, "prefactor_from_r²SCAN's_lowest_site_THz": {"100 °C": 1100.0, "200 °C": 540.0, "300 °C": 350.0, "400 °C": 260.0}, "share_of_the_network's_resistance_in_r²SCAN": {"100 °C": "4%", "400 °C": "12%"}}, {"step": "the proton turns on its O", "top": "a saddle", "sites": ["In3Zn"], "H_moves_Å": 1.52, "film's_change": {"furthest_move": "In by 1.35 Å", "move_over_0.5_Å": "1 In, 1 Zn and 1 O", "bonds_broken": "3 In–O and 1 Zn–O", "bonds_made": "3 In–O and 2 Zn–O"}, "hydrogen": [{"nearest_O_Å": 0.993, "next_O_Å": 1.76, "between_those_O_Å": 2.7, "nearest_O's_metals": "In at 2.10 Å (6 O), In at 2.33 Å (6 O), In at 2.41 Å (5 O), Zn at 2.43 Å (4 O)", "Bader_charge_e": 0.59}], "atoms_within_3.5_Å_of_the_moving_H_xyz": "H 0.00 0.00 0.00; O 0.81 -0.57 0.00; O -1.04 1.30 0.58; In 0.93 0.90 1.91; In 0.13 -2.25 -1.07; O 1.73 1.86 0.20; In 1.78 0.72 -1.69; O -1.74 -1.34 -1.52; In -2.69 -0.03 -0.21; O -0.08 1.46 -2.27; In -0.27 2.89 -0.68; O -2.46 -0.64 1.84; O 0.29 -0.69 3.07; O 1.10 -1.16 -2.78; O -0.29 -3.17 0.86; Zn 3.03 -1.54 0.23; In -1.61 0.15 -3.08", "imaginary_wavenumber_cm⁻¹": 64, "over_the_lowest_site_eV": {"r²SCAN": 1.2, "HSE06": 1.34, "DD-PBE0": 1.33, "HISS": 1.51, "HSE06, relaxed": 1.35}, "prefactor_from_r²SCAN's_lowest_site_THz": {"100 °C": 32.0, "200 °C": 31.0, "300 °C": 30.0, "400 °C": 29.0}, "share_of_the_network's_resistance_in_r²SCAN": {"100 °C": "1%", "400 °C": "2%"}, "sets_the_barrier_in": ["r²SCAN", "HSE06"]}, {"step": "the proton turns on its O", "top": "a saddle", "sites": ["InZn3"], "H_moves_Å": 2.83, "film's_change": {"furthest_move": "O by 0.98 Å", "move_over_0.5_Å": "3 O", "bonds_broken": "1 In–O and 1 Zn–O"}, "hydrogen": [{"nearest_O_Å": 0.984, "next_O_Å": 1.79, "between_those_O_Å": 2.74, "nearest_O's_metals": "Zn at 1.98 Å (4 O), Zn at 2.05 Å (5 O), Zn at 2.45 Å (4 O)", "Bader_charge_e": 0.57}], "atoms_within_3.5_Å_of_the_moving_H_xyz": "H 0.00 0.00 0.00; O 0.64 0.20 0.72; O -1.52 -0.25 -0.92; Zn -1.16 1.61 -0.17; Zn 1.34 -1.64 0.50; O 0.32 2.18 -1.16; Zn 1.97 1.70 0.32; In -2.58 -1.42 0.48; O -1.46 -0.50 2.69; O 2.52 -1.79 -0.95; O 0.34 -3.34 0.74; In -1.40 -1.56 -2.75; In 0.49 -0.81 3.34", "imaginary_wavenumber_cm⁻¹": 74, "over_the_lowest_site_eV": {"r²SCAN": 1.34, "HSE06": 1.35, "DD-PBE0": 1.35, "HISS": 1.47, "HSE06, relaxed": 1.32}, "prefactor_from_r²SCAN's_lowest_site_THz": {"100 °C": 42.0, "200 °C": 45.0, "300 °C": 46.0, "400 °C": 47.0}, "share_of_the_network's_resistance_in_r²SCAN": {"100 °C": "0%", "400 °C": "1%"}, "sets_the_barrier_in": ["HISS", "HSE06, relaxed"]}], "long-range_barrier_eV": {"r²SCAN": 1.2, "HSE06": 1.34, "DD-PBE0": 1.34, "HISS": 1.47, "HSE06, relaxed": 1.32}, "its_range_across_methods": {"eV": 0.27, "percent_of_their_mean": 20}, "that_barrier_plus_the_lowest_site's_formation_energy_eV": {"r²SCAN": -0.38, "HSE06": -0.16, "DD-PBE0": 0.14, "HISS": 0.2, "HSE06, relaxed": -0.11}, "level_(+1/−1)_between_the_lowest_forms,_with_H⁻_alone_at_−1,_from_the_conduction_edge_eV": {"r²SCAN": 1.33, "HSE06": 1.25, "DD-PBE0": 0.96, "HISS": 0.96, "HSE06, relaxed": 1.2}, "that_level_with_the_lower_of_H⁻_and_a_hydroxyl_beside_two_trapped_electrons_eV": {"r²SCAN": 0.73, "HSE06": 0.61, "DD-PBE0": 0.32, "HISS": 0.36, "HSE06, relaxed": 0.56}, "methods_agree_on_that_one's_sign": true, "diffusivity": {"100 °C": {"log10_of_D_in_cm²/s": {"r²SCAN": -15.8, "HSE06": -17.5, "DD-PBE0": -17.4, "HISS": -19.9, "HSE06, relaxed": -17.3}, "range_in_decades": 4.0, "log10_of_D_at_the_edge": "the same", "proton's_over_deuteron's_in_r²SCAN": 3.1}, "200 °C": {"log10_of_D_in_cm²/s": {"r²SCAN": -12.9, "HSE06": -13.9, "DD-PBE0": -13.9, "HISS": -15.7, "HSE06, relaxed": -13.8}, "range_in_decades": 2.7, "log10_of_D_at_the_edge": "the same", "proton's_over_deuteron's_in_r²SCAN": 2.2}, "300 °C": {"log10_of_D_in_cm²/s": {"r²SCAN": -11.0, "HSE06": -11.7, "DD-PBE0": -11.6, "HISS": -13.0, "HSE06, relaxed": -11.5}, "range_in_decades": 2.0, "log10_of_D_at_the_edge": "the same", "proton's_over_deuteron's_in_r²SCAN": 1.8}, "400 °C": {"log10_of_D_in_cm²/s": {"r²SCAN": -9.6, "HSE06": -10.1, "DD-PBE0": -10.1, "HISS": -11.1, "HSE06, relaxed": -9.9}, "range_in_decades": 1.5, "log10_of_D_at_the_edge": "the same", "proton's_over_deuteron's_in_r²SCAN": 1.6}}, "Arrhenius_fit_of_D": {"activation_energy_eV": {"r²SCAN": 1.03, "HSE06": 1.23, "DD-PBE0": 1.23, "HISS": 1.46, "HSE06, relaxed": 1.23}, "log10_of_D0_in_cm²/s": {"r²SCAN": -1.9, "HSE06": -0.9, "DD-PBE0": -0.9, "HISS": -0.2, "HSE06, relaxed": -0.7}}, "notes": ["The defect was undone at 87 minima of charge +1, and the film gained under 0.05 eV at each.", "At 2 of these sites and saddles the modes failed, or didn't suit a minimum or a saddle, so the others' stand in.", "At 1 of the converged sites and tops the run in relaxed HSE06 failed or moved away, so the HSE06 single point stands in, plus the others' mean change on relaxing."], "run_times": ["rough r²SCAN relaxations of a search, in our DFT code, 23 runs (168 atoms): 30 to 133 s each on 8 vCPUs (AMD EPYC, Intel Xeon).", "rough r²SCAN searches for saddles, from guesses or nudged elastic bands, with their descents, in our DFT code, 120 runs (169 atoms): 29 to 131 s each on one H200.", "rough r²SCAN relaxations of a search, in our DFT code, 70 runs (168 atoms): 7 to 23 s each on one H200.", "rough r²SCAN searches for saddles, from guesses or nudged elastic bands, with their descents, in our DFT code, 21 runs (169 atoms): 75 to 566 s each on 8 vCPUs (AMD EPYC, Intel Xeon).", "r²SCAN relaxation and single point, in our DFT code, 8 runs (169 atoms): 12 to 22 s each on one H200.", "single points in HSE06, DD-PBE0, HISS, with the search for lower states, in our DFT code, 20 runs (169 atoms): 36 to 64 s each on one H200.", "HSE06 relaxation and single point, in our DFT code, 8 runs (169 atoms): 22 to 30 s each on one H200.", "the whole cell's rough r²SCAN force constants, by finite differences, in our DFT code, 20 runs (169 atoms): 114 to 167 s each on one H200.", "r²SCAN saddle search and single point, in our DFT code, 12 runs (169 atoms): 13 to 22 s each on one H200.", "HSE06 saddle search and single point, in our DFT code, 12 runs (169 atoms): 29 to 76 s each on one H200.", "the molecule H₂ in each method, in our DFT code (2 atoms): 141 s on 8 vCPUs (AMD EPYC).", "r²SCAN saddle search and single point, in our DFT code, 4 runs (169 atoms): 209 to 253 s each on 8 vCPUs (AMD EPYC).", "single points in HSE06, DD-PBE0, HISS, with the search for lower states, in our DFT code, 4 runs (169 atoms): 41 to 62 s each on one H100.", "HSE06 saddle search and single point, in our DFT code, 4 runs (169 atoms): 32 to 39 s each on one H100.", "the whole cell's rough r²SCAN force constants, by finite differences, in our DFT code, 4 runs (169 atoms): 140 to 173 s each on one H100."]}